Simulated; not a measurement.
{"formula": "BaRh2Sn", "space_group": "Pmmn", "property": "Mössbauer parameters", "of": {"nucleus": "119Sn"}, "method": {"name": "r²SCAN", "program": "dft", "known_error": "In our tests its isomer shifts missed 27 measured ones by 0.12 mm/s on average, and its splittings were typically a quarter off, and too large for tin(II)."}, "notes": ["The parameters are for atoms at rest. Velocities are for the γ ray of 23.87 keV. The splitting has the sign of eQVzz, for the excited level's tabulated quadrupole moment Q of −132 mb (Stone, IAEA, INDC(NDS)-0833, 2021).", "The isomer shift is against CaSnO₃ or SnO₂, from the density at the nucleus by a straight line that is fitted to the measured shifts of 27 sites. How well it ranks similar crystals hasn't been tested.", "Spin–orbit coupling is left out, which can move the gradients at and beside Sn. In our tests it moved some heavy elements' by next to nothing, and Bi's in Bi₂Se₃ by over half."], "caution": "The crystal's structure or ground state is in some doubt; see the notes after the results.", "structure": {"origin_choice": 2, "cell": {"a": 4.491, "b": 7.055, "c": 6.232}, "sites": [["Ba", "2a", 0.25, 0.25, 0.1391], ["Rh", "4e", 0.25, 0.0522, 0.6214], ["Sn", "2b", 0.25, 0.75, 0.3621]], "relaxed_in": "r²SCAN", "starting_structure": "a calculated one from the Alexandria database"}, "values": {"sites": {"Sn": {"isomer_shift_mm_per_s": 1.66, "quadrupole_splitting_mm_per_s": -0.85, "Vzz_1e21_V_per_m2": 9.79, "asymmetry": 0.54, "Vzz_axis": "along c"}}}, "ground_state": {"method": "r²SCAN", "program": "dft", "energy_above_hull_meV_per_atom": 41, "magnetic_order": "none"}, "notes_on_the_results": {"notes": ["By Löwdin's projections, Sn's valence shell holds 1.32 s and 2.71 p electrons, of which the p orbital along the axis of Vzz holds 0.92 electrons, and the two across it 0.90 each on average. These counts move charge from anions to cations, so they compare only between sites with like neighbours, and to about 0.03 electron. In our tests an imbalance of under 0.2 electron followed the gradient poorly. In a few test crystals an s electron was worth about +3.6 mm/s of shift, and a p electron −0.4.", "The remaining notes are on the crystal's structure and ground state.", "Another structure of this formula, one from Alexandria in space group R-3m, lies 21 meV per atom below the crystal."]}, "run_times": {"this_property": ["r²SCAN single point with electric field gradients, 2 runs (8 atoms): 22 s (980 k-points) and 38 s (2,016 k-points) on 16 vCPUs (Intel Xeon).", "r²SCAN single point (8 atoms, 480 k-points): 61 s on 4 vCPUs (Intel Xeon).", "Together these used 20 vCPU-minutes."]}}